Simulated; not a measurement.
{"formula": "NaBiSeS", "space_group": "R3m", "property": "spin–orbit splittings at the band edges", "method": {"name": "r²SCAN with spin–orbit coupling", "program": "dft", "known_error": "In our tests on 11 semiconductors with no atom heavier than tellurium, r²SCAN's split-off energies were typically 5% under the measured ones (in Carrier and Wei, arXiv:cond-mat/0403409), while its gaps are usually too narrow, and its spin splittings have had only one test against measurement (Sakano et al., arXiv:1205.3005)."}, "notes": ["The bands, and so the gap, were made self-consistent with spin–orbit coupling, with no atom moved.", "Coordinates of k are in the reciprocal axes of the conventional cell.", "The remaining notes are on the crystal's structure and ground state.", "Without spin–orbit coupling, the gap in r²SCAN+rVV10 of a compound of Pb, Bi or Po can be far wider than the real one, as it is in PbTe and Bi₂Te₃.", "With spin–orbit coupling a gap in r²SCAN+rVV10 is usually too narrow, so it needn't be nearer the real one than the gap without."], "values": {"r²SCAN_gap_without_the_coupling_eV": 1.68, "r²SCAN_gap_with_the_coupling_eV": 1.04, "valence_top_at": "near k = (0.06, 0.06, 1.5)", "conduction_bottom_at": "zone-boundary point k = (0, 0, 1.5)", "valence_spin_splitting_meV": 61, "conduction_spin_splitting_meV": 0, "conduction_spin_splitting_coefficient_α_eV_Å": "under 0.05"}, "structure": {"cell": {"a": 4.1, "c": 20.529}, "sites": [["Na", "3a", 0, 0, 0], ["Bi", "3a", 0, 0, 0.4922], ["Se", "3a", 0, 0, 0.2425], ["S", "3a", 0, 0, 0.7479]], "relaxed_in": "r²SCAN+rVV10", "starting_structure": "a calculated one from the Open Quantum Materials Database"}, "ground_state": {"method": "r²SCAN+rVV10", "program": "dft", "energy_above_hull_meV_per_atom": 3, "magnetic_order": "none"}, "notes_on_the_results": {"notes": ["Without the coupling, neither edge is a threefold level that lies clear of the other bands, so no split-off energy is given.", "Spins at the valence edge: the band's two branches lie 61 meV apart. The edge lies 0.192 Å⁻¹ from the zone-boundary point k = (0, 0, 1.5), where time reversal makes them meet, and 124 meV higher than the band there. That is more than the splitting, so the edge has been moved by something else, and no linear coefficient describes it. Close to that point the band's branches part by 2αk, with α of 0.42 eV Å across [0 0 1] and next to nothing along it, which doesn't count as the edge's.", "Spins at the conduction edge: the band's two branches lie within 1 meV of each other. Near the zone-boundary point k = (0, 0, 1.5) they have no splitting that is linear in k, or one with a coefficient under 0.05 eV Å. The fit gives about 0.008, which is too small to be resolved here."]}, "run_times": {"this_property": ["r²SCAN single point, 2 runs (4 atoms): 5 s (108 k-points) and 13 s (400 k-points) on 4 vCPUs (Intel Xeon).", "r²SCAN single point with band energies, 4 runs (4 atoms, 108 k-points): from 8 s (bands at 15 k-points) to 12 s (bands at 68 k-points) on 4 vCPUs (Intel Xeon), summing to 41 s.", "r²SCAN+SOC single point with band energies (4 atoms, 108 k-points, with a search for the band edges over many further k-points): 8 s on 16 vCPUs (Intel Xeon).", "Together these used 6.1 vCPU-minutes."]}}